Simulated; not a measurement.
{"fragment": "AlH3(N(CH3)3)", "formula": "AlC3H12N", "face": "W(110)", "about": "Part of a network of reactions for the thermal atomic layer deposition of W on itself. The slab was cut from the crystal at rev-vdW-DF2's lattice (a = 3.172 Å), and is 6.7 Å thick, with its lowest 50% of atoms held. In rev-vdW-DF2's tests of this slab with Cl, CO and an adatom, a finer k-mesh than the energies' moved an energy of adsorption by up to 0.04 eV (2.1%), a wider cell (where the site was the same) by 0.010 eV (0.5%), and more held layers by 0.02 eV (0.8%), where the percentages are of those energies' mean size.", "method": "Plane-wave PAW DFT. rev-vdW-DF2 made the structures and vibrations, from starts that learned potentials proposed, and r²SCAN+rVV10, optB88-vdW and RPBE are single points on those structures. optB88-vdW is close kin to rev-vdW-DF2, so their agreement shows little, and RPBE has no dispersion, so it binds large fragments too weakly. A star marks what is adsorbed. Each fragment is alone in its cell on a clean face, where a film that grows is crowded and rough. Energies are electronic, with no zero-point energy unless they say so. The slab is W64, with its lowest 32 atoms held, in a cell of 1.14 nm² by 25 Å, with a dipole correction. Its k-mesh is 3×3 for structures and 3×3 for energies, which are extrapolated from a Gaussian smearing of 0.2 eV. Each energy had a search for lower electronic states. rev-vdW-DF2's also tested for a magnet, and the other methods have spin only where it found one. Free molecules and solids were relaxed in rev-vdW-DF2 too, in cells and meshes of their own, and each method has one cutoff for them and the slab. Atoms count as bonded within 1.22 times the sum of their covalent radii plus 0.1 Å, and hollows of different stacking aren't told apart. Wavenumbers are with the slab held still, so by the reduced mass the stretch of a bond to one of its atoms is too low, by up to about half where that atom is much the lighter.", "search": "The learned potential PET-MAD relaxed 112 starts, which were made by bringing the free molecule down onto the face, and as that could put its centre on the slab, 72 more that were docked. It then tried 96 changes to the lowest. Another learned potential relaxed 144 more starts. DFT relaxed 4 of the proposed structures.", "known_errors": ["Against 9 binding energies of H, O and small molecules on Ru, Rh and Ir, derived from measurements, the mean absolute error was 0.33 eV (29% of the mean size) in rev-vdW-DF2, 0.49 (43%) in r²SCAN+rVV10, 0.33 (29%) in optB88-vdW and 0.29 (25%) in RPBE. In rev-vdW-DF2, all of them were too strong. RPBE's error is mostly that of NH₃ and two alkanes, which it binds too weakly or not at all. In rev-vdW-DF2, 7 differences between them of over 0.2 eV (0.61 on average) were 25% off, and 100% had the right sign. So rev-vdW-DF2 missed our pass mark (0.2 eV and 25%, with differences under 50% off and 85% right in sign). Trends between faces are barely tested. No measured case had a halogen, a precursor or a large ligand, or was on Mo or a compound.", "In all 26 whole reactions that were checked against tabulated enthalpies (of metal halides, carbonyls and RuO₄), all four methods put the way from the gaseous precursor to the film too far uphill, by a mean 1.6 to 1.9 eV a molecule (47% to 57% of the mean size). Their spread doesn't show this error, and how it's shared among the steps is unknown.", "A random 75 early fragments were searched again, about three times as hard and from another seed. In rev-vdW-DF2 that found a state over 0.1 eV lower (3% of a mean formation energy) in 6 of them, by at most 0.8 eV. The larger ones among them had had about 50 to 65 starts on PET-MAD, where later ones have 112."], "first_starts_that_became_something_else_on_PET-MAD": {"AlH2(N(CH3)3)* + H*": 25, "AlH(N(CH3)3)* + 2 H*": 5}, "adsorption_energy_eV": {"reaction": "AlH3(N(CH3)3)(g) → AlH3(N(CH3)3)*", "rev-vdW-DF2": -3.84, "r²SCAN+rVV10": -4.42, "optB88-vdW": -3.68, "RPBE": -2.93, "range": "1.49 eV, 40% of their mean size (0.74 eV without RPBE)", "signs": "agree"}, "formation_energy_eV": {"reaction": "Al(solid) + 3 CH4(g) + NH3(g) → AlH3(N(CH3)3)* + 1.5 H2(g)", "rev-vdW-DF2": -1.23, "r²SCAN+rVV10": -1.49, "optB88-vdW": -1.3, "RPBE": 0.44, "range": "1.93 eV, 173% of their mean size (0.26 eV without RPBE)", "signs": "differ, but only by RPBE's"}, "desorption": {"about": "Whole, by detailed balance with an ideal gas, assuming that every collision sticks with no barrier, on 15 sites a nm². It may react sooner. The adsorbate's atoms vibrate harmonically on a rigid slab, with imaginary modes and those under 50 cm⁻¹ raised to that, which understates the entropy of what is loosely bound.", "°C": [200, 300, 400], "rev-vdW-DF2_zero_point_change_on_adsorbing_eV": 0.07, "free_energy_of_adsorption_at_10_Pa_eV": {"rev-vdW-DF2": [-2.46, -2.18, -1.91], "r²SCAN+rVV10": [-3.04, -2.77, -2.5], "optB88-vdW": [-2.3, -2.03, -1.76], "RPBE": [-1.55, -1.28, -1.01]}, "log10_rate_constant_per_s": {"rev-vdW-DF2": [-22.2, -15.3, -10.5], "r²SCAN+rVV10": [-28.4, -20.4, -14.8], "optB88-vdW": [-20.6, -14.0, -9.3], "RPBE": [-12.6, -7.3, -3.7], "range": [15.8, 13.1, 11.1], "range_without_RPBE": [7.8, 6.4, 5.5]}}, "in_rev-vdW-DF2": {"bonded": "Al to 3 W; H to 1 W (×3)", "bonds_to_the_slab_Å": {"Al1–W(s)": [2.59, 2.59, 2.65], "H15–W(s)": [1.84], "H16–W(s)": [1.84], "H17–W(s)": [1.86]}, "own_bonds_Å": {"Al1–N6": 2.0, "C2–N6": 1.49, "N6–C7": 1.49, "N6–C11": 1.49, "Al1–H15": 1.79, "Al1–H16": 1.79, "Al1–H17": 1.81}, "bader_charge_e": 0.1, "bader_charges_e": {"Al1": 1.97, "C2": 0.28, "N6": -1.15, "C7": 0.28, "C11": 0.27}, "work_function_eV": {"clean": 5.02, "with_it": 3.01}, "d_band_centre_of_the_bonded_atoms_when_clean_eV": 0.0, "largest_move_of_a_slab_atom_Å": 0.11, "wavenumbers_cm-1": "41 50 74 141 155 181 233 252 280 286 294 362 385 401 412 414 534 545 802 975 978 1017 1037 1084 1085 1108 1114 1225 1226 1227 1393 1393 1426 1426 1433 1435 1436 1454 1455 1465 1517 1531 2931 2936 2940 3014 3019 3020 3037 3047 3047", "structure_Å": "Al1 0.00 0.00 1.99; C2 0.28 1.28 4.54; H3 -0.59 1.88 4.24; H4 1.19 1.74 4.13; H5 0.35 1.23 5.64; N6 0.13 -0.10 3.99; C7 -1.10 -0.73 4.53; H8 -1.04 -0.77 5.63; H9 -1.98 -0.13 4.23; H10 -1.21 -1.74 4.12; C11 1.32 -0.92 4.33; H12 1.20 -1.92 3.89; H13 2.22 -0.45 3.90; H14 1.42 -1.00 5.42; H15 1.39 1.13 1.89; H16 -0.60 -1.68 1.89; H17 -1.48 1.04 1.94; W(s) -0.52 -1.64 0.05; W(s) -1.49 1.06 0.07; W(s) 1.37 1.04 0.05"}, "run_times": ["a search for a fragment's poses with the learned potential PET-MAD (81 atoms): 1,148 s on 16 vCPUs (Intel Xeon).", "relaxations with a learned potential, and not DFT (81 atoms): 32 s on one shared H100.", "rev-vdW-DF2 relaxation of a slab, 5 runs (64 to 81 atoms): 78 to 646 s each on 16 vCPUs (AMD EPYC, Intel Xeon).", "rev-vdW-DF2 single point on a slab, with a search for lower electronic states, 3 runs (64 to 81 atoms): 122 to 1,005 s each on 16 vCPUs (AMD EPYC, Intel Xeon).", "r²SCAN+rVV10 single point on a slab, with a search for lower electronic states, 2 runs (64 to 81 atoms): 151 to 177 s each on 16 vCPUs (AMD EPYC).", "optB88-vdW single point on a slab, with a search for lower electronic states, 2 runs (64 to 81 atoms): 45 to 56 s each on 16 vCPUs (AMD EPYC).", "RPBE single point on a slab, with a search for lower electronic states, 2 runs (64 to 81 atoms): 29 to 98 s each on 16 vCPUs (AMD EPYC, Intel Xeon).", "rev-vdW-DF2 force constants of an adsorbate by finite differences in the DFT code, 3 runs (81 atoms): 1,525 to 4,098 s each on 16 vCPUs (Intel Xeon)."]}